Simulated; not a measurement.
{"formula": "NiTiO3", "space_group": "R-3", "property": "the optical frequencies, with the atoms that move in each", "method": {"name": "lattice dynamics at Γ, starting from the crystal as relaxed in r²SCAN", "program": "our DFT code", "run_in": "r²SCAN", "as_run": ["Our DFT code calculated the vibrations at Γ from displacements in r²SCAN, for the relaxed crystal, in its magnetic order."], "in_general": "The harmonic frequencies at the zone centre of the primitive cell are calculated in the ground state's own method and magnetic order, for a metal or an insulator. They leave out the longitudinal shift, anharmonicity and the rest of the zone, so they can't show that a crystal is stable. Against 15 or more crystals' measurements, r²SCAN's and HSE06's highest frequency was typically 2 or 3% off, more if soft. Our DFT code gives the force constants, or VASP the forces on displaced atoms, from which our own scripts take them. The scripts impose the crystal's symmetry and the acoustic sum rule, and find the modes."}, "notes": ["Our DFT code calculated the vibrations at Γ from displacements in r²SCAN, for the relaxed crystal, in its magnetic order."], "structure": {"cell": {"a": 5.025, "c": 13.726}, "sites": [["Ni", "6c", 0, 0, 0.1507], ["Ti", "6c", 0, 0, 0.3567], ["O", "18f", 0.0141, 0.6997, 0.2528]], "relaxed_in": "r²SCAN", "starting_structure": "a measured one from the Crystallography Open Database"}, "values": {"lowest_optical_vibration_at_Γ_in_cm⁻¹": 195, "highest_vibration_at_Γ_without_the_longitudinal_shift_in_cm⁻¹": 695}, "notes_on_the_results": {"notes": ["Optical vibrations at Γ in cm⁻¹, each with the element that has the largest share of its kinetic energy: 195 (82% Ni), 233 (×2, 90% Ni), 236 (×2, 47% Ti), 242 (81% Ti), 283 (54% Ni), 293 (×2, 95% O), 307 (×2, 79% O), 337 (×2, 51% Ti), 367 (56% O), 393 (99% O), 427 (×2, 94% O), 459 (×2, 73% O), 472 (98% O), 486 (75% O), 545 (×2, 87% O), 612 (×2, 86% O), 676 (96% O), 695 (98% O). In a polar crystal these are the transverse frequencies.", "Each element's frequency in cm⁻¹, if one of its atoms moved in every primitive cell, all in step, with the other atoms held, as a root mean square over sites and directions: Ni 228, Ti 337 and O 460. The root mean square of all the frequencies at Γ, with the three acoustic ones as zero, is 400 cm⁻¹."]}, "run_times": {"this_calculation": ["Our DFT code, r²SCAN finite-difference Γ-point phonons with their ground state (20 atoms, 81 k-points, spin-polarised): 12 min on 16 vCPUs (Intel Xeon)."]}}